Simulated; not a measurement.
{"formula": "SrIr2P2", "space_group": "C2/c", "property": "relaxed structure and formation energy", "method": {"name": "r²SCAN", "program": "our DFT code", "known_error": "On compounds other than oxides and halides in our tests, it missed measured formation enthalpies by 0.06 eV per atom and volumes by 1.6% on average. Its competing phases and elements may have used any of our builds. Put on one zero, their energies agreed within 0.13 meV per atom in nine of ten, but about one magnetic run in fifty ended in another state."}, "notes": ["A learned potential took the relaxation's first steps, and DFT finished it. No distortion of lower symmetry was looked for, except any that an order of spins or orbitals brings, so the crystal may be unstable against one.", "The values with spin–orbit coupling rest on a further run, with no atom moved. All the others leave it out. In our tests on six compounds, our DFT code and VASP differed by 0.01 eV per atom on average in the coupling's effect on the formation energy.", "The hull is built from a list of measured and predicted phases of these elements, in the same method. Most of those were relaxed by a learned potential and then loosely by DFT, which in a few left the potential's cell as it was.", "In our tests the cohesive energies of 22 transition metals missed by 0.4 eV per atom on average, and a compound carries its elements' errors in proportion.", "The states at the Fermi level are averaged over about 0.1 eV.", "The formation energy is relative to fcc Sr (ferromagnetic in r²SCAN, unlike the real metal; the moments lower that metal by about 8 meV per Sr atom), fcc Ir and black P (measured enthalpies usually start from red P or else from white P, which lies higher)."], "values": {"formation_energy_eV_per_atom": -0.97, "energy_above_hull_meV_per_atom": 67, "cohesive_energy_eV_per_atom": 5.53, "band_gap_eV": 0.0, "states_at_fermi_level_per_eV_per_atom": 0.25, "unenhanced_sommerfeld_coefficient_mJ_per_K2_per_mol_of_atoms": 0.6, "density_g_per_cm3": 9.16, "volume_Å3_per_atom": 19.36, "magnetic_order": "none", "formation_energy_with_spin_orbit_eV_per_atom": -0.956, "band_gap_with_spin_orbit_eV": 0.0, "states_at_fermi_level_with_spin_orbit_per_eV_per_atom": 0.25, "dimensions_of_bonding": 3, "is_polar": false, "nearest_neighbours_Å": {"Ir–P": 2.27, "Sr–P": 3.11}, "neighbours": {"Sr": "8 P at 3.11 to 3.72 Å and 10 Ir at 3.37 to 3.79 Å [2 more P at 3.99 Å]", "Ir": "4 P at 2.27 to 2.38 Å and 2 Ir at 2.77 and 2.85 Å [IrP₄, with angles of 73 to 130°]", "P": "4 Ir at 2.27 to 2.38 Å and 4 Sr at 3.11 to 3.72 Å"}, "lowest_mixture_of_other_formulas": [{"formula": "SrIrP", "space_group": "P2_13", "share_of_atoms": 0.6, "formation_energy_eV_per_atom": -1.127, "structure_is_from": "the Materials Project"}, {"formula": "IrP2", "space_group": "P2_1/c", "share_of_atoms": 0.2, "formation_energy_eV_per_atom": -0.829, "structure_is_from": "the Materials Project"}, {"formula": "Ir2P", "space_group": "Fm-3m", "share_of_atoms": 0.2, "formation_energy_eV_per_atom": -0.475, "structure_is_from": "the Materials Project"}], "energy_above_that_mixture_meV_per_atom": -33}, "structure": {"cell": {"a": 10.387, "b": 6.693, "c": 7.509, "beta": 132.11}, "sites": [["Sr", "4e", 0, 0.1142, 0.25], ["Ir", "8f", 0.117, 0.3934, 0.7118], ["P", "8f", 0.1857, 0.3586, 0.0826]], "relaxed_in": "r²SCAN", "before_relaxation": {"source": "a calculated one from the Alexandria database", "space_group": "C2/c", "cell": {"a": 10.464, "b": 6.726, "c": 7.588, "beta": 132.15}, "sites": [["Sr", "4e", 0, 0.1163, 0.25], ["Ir", "8f", 0.1167, 0.393, 0.7113], ["P", "8f", 0.1864, 0.3601, 0.0818]]}}, "notes_on_the_results": {"notes": ["Through its 8 P, Sr shares faces with 2 Sr and 4 Ir, edges with 4 Sr and 4 Ir, and corners with 8 Sr and 12 Ir. Through its 4 P, Ir shares faces with 2 Sr, edges with 2 Sr and 3 Ir, and corners with 6 Sr and 6 Ir (Ir–P–Ir 120 to 138°).", "The crystal lies 67 meV per atom above another structure of this formula, one from the Materials Project in space group P3_221. That structure has a formation energy of −1.037 eV per atom and 18.6 Å³ per atom, and is listed with 15 atoms in its primitive cell. On its own mesh of k-points, that structure's gap is 0.5 eV in r²SCAN (a full calculation, which looks between those k-points, may find it up to 1 eV narrower, or closed). The Materials Project or the COD lists a sample in that space group.", "No lower state came from starting with parallel spins.", "Its electrons could fill whole bands, but these overlap the next by at least 0.92 eV."]}, "run_times": {"relaxation_and_ground_state": ["The learned potential PET-MAD, first guess at the structure, which DFT may not use (10 atoms): 11 s on 4 vCPUs (AMD EPYC).", "Our DFT code, r²SCAN single point, 2 runs (10 atoms): 17 s (180 k-points, light settings) and 18 s (45 k-points, spin-polarised) on 4 vCPUs (Intel Xeon).", "Our DFT code, r²SCAN single point, 3 runs (10 atoms): from 11 s (180 k-points, spin-polarised, light settings) to 13 s (500 k-points) on 16 vCPUs (Intel Xeon), summing to 36 s.", "Our DFT code, r²SCAN relaxation (10 atoms, 192 k-points, 7 steps): 21 s on 16 vCPUs (Intel Xeon).", "Our DFT code, r²SCAN single point with band energies (10 atoms, 240 k-points, bands at 326 k-points): 28 s on 16 vCPUs (Intel Xeon).", "Our DFT code, r²SCAN single point with density of states (10 atoms, 100 k-points, 800-point k-mesh for the density of states): 18 s on 16 vCPUs (Intel Xeon).", "Our DFT code, r²SCAN+SOC single point with density of states (10 atoms, 100 k-points, 800-point k-mesh for the density of states): 36 s on 16 vCPUs (Intel Xeon).", "Together these used 40 vCPU-minutes."]}}